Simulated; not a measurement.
{"material": "amorphous SiO₂/largely crystalline HfO₂ with an oxide layer of 50% La and 50% U", "family": "dipole layers between amorphous silica and largely crystalline hafnia", "design": {"dopant": "U", "codopant": "La", "share": 50}, "added_cations_1e14_per_cm2": {"La": 3.63, "U": 3.63}, "method": "Learned potentials made this structure. NEP89 quenched the two films, and PET-MAD relaxed them, and then, with every mass set to 25 u, melted the middle of the stack at 5000 K, held it at 3200 K for 4.5 ps, cooled it to 1400 K in 9 ps and then to 100 K, and relaxed it. r²SCAN at 500 eV (PAW, Γ point, dipole correction) then relaxed it for up to 12 steps, towards 0.12 eV/Å. Atoms tagged 0 stayed where the potentials put them, and those tagged 2 moved as one body. The undoped stacks' and crystalline oxides' values were calculated beforehand in the DFT code, with the same PAW files. A threshold shift is the vacuum step of a blank, which is the same stack with a layer of HfO₂, less this stack's.", "check_against_measurements": "This method missed its check: for six elements, differences between mean shifts were 0.32 V off, where 0.25 was allowed and predicting no change gives 0.44. That supports a large change's direction, and not its size. The other quantities are unchecked. No measured shift was compared for U.", "limits": "There is no silicon channel, gate metal or fixed charge, and the layer was put at the interface by hand. The potentials have no explicit long-range electrostatics. PET-MAD's energies favour large dipoles more than r²SCAN's do, so it probably exaggerates differences between layers. The slab's free faces can set its gap. The melt's height is fixed by an assumed volume for each oxide, which the added thickness mostly repeats.", "note": "This is one small glass. Its step scatters from glass to glass by 0.6 to 1.2 V, depending on the layer, so only the mean of many is a prediction. A state's shares are as the DFT code divides it among the atoms, and another division would give other shares.", "zero_of_the_shifts": "The blank only adds HfO₂ to HfO₂, which should shift nothing, yet its vacuum step lies 0.26 ± 0.05 V from that of the stack with no layer, for an unknown cause. So the zero of these shifts is unsure by about that much, and those from the blank were mostly more negative than the measured ones.", "threshold_shift_of_all_cells_V": {"mean": -0.339, "standard_error": 0.064, "cells": 125, "mean_from_the_stack_with_no_layer": -0.081}, "r2SCAN": {"vacuum_step_hafnia_less_silica_eV": -1.485, "slab_gap_eV": 1.994, "highest_filled_state_shares": {"O": 0.83, "Si": 0.0, "Hf": 0.01, "La": 0.01, "U": 0.15}, "lowest_empty_state_shares": {"O": 0.11, "Si": 0.0, "Hf": 0.0, "La": 0.0, "U": 0.89}, "threshold_shift_V": 0.689, "largest_force_left_eV_per_angstrom": 0.095, "dopants": {"La": {"effective_coordination_number": 4.74, "oxygen_bond_angstrom": 2.395, "share_of_its_oxygens_on_Si": 0.33, "share_of_its_oxygens_on_Hf": 0.52}, "U": {"effective_coordination_number": 5.09, "oxygen_bond_angstrom": 2.056, "share_of_its_oxygens_on_Si": 0.05, "share_of_its_oxygens_on_Hf": 0.53}}, "Si_O_Si_bridges": 43, "oxygens_on_one_Si": 10, "O_O_bonds": 0}, "structure_from_the_learned_potentials": {"cell_angstrom": [10.5, 10.5, 30.0], "elements": "O Si O O Si O O O Si O O O Si Si O O Si O O Si Si Si O O O O O O O Si Si O O Si O Si Si O Si O O O O O O O Si O O Si O Si O Si O Si O O O Si O O O Si O O Si Si O O O O O O Hf O O Hf O Hf O Hf O O Hf O O O O O O Hf O O Hf Hf O O Hf O Hf O O O O O O Hf Hf Hf O Hf O Hf Hf O Hf O O O O Hf O O O Hf Hf O O Hf O O O Hf O O Hf O O O Hf O O O La La U O O O U O O U La O O O O O O O O O U O La O O O", "tags": "11101001111001111000000001101101110011010000100011111010011010010000101122212222121121212211212111112211211111222112112211221221122212111222122111111111111111111111111111", "positions_angstrom": [[0.489, 8.768, 12.402], [9.354, 9.002, 12.15], [5.91, 6.083, 9.172], [5.727, 4.44, 7.338], [4.194, 8.701, 11.544], [9.86, 3.636, 5.938], [4.069, 10.345, 7.677], [7.568, 7.494, 10.28], [5.364, 8.252, 17.625], [6.791, 3.713, 9.634], [2.058, 7.868, 18.757], [3.89, 1.062, 5.335], [5.192, 7.603, 6.123], [3.418, 1.05, 11.44], [0.914, 4.919, 10.003], [3.22, 5.792, 9.192], [1.642, 6.159, 9.277], [2.062, 2.992, 5.687], [9.553, 6.292, 6.096], [6.739, 4.906, 8.496], [4.602, 10.347, 6.132], [10.162, 10.208, 6.564], [0.714, 2.523, 7.875], [4.682, 3.587, 5.25], [3.867, 2.398, 7.593], [8.714, 7.555, 12.571], [2.18, 1.784, 12.19], [0.279, 1.008, 5.767], [8.711, 2.06, 8.956], [8.415, 8.556, 9.408], [3.622, 2.554, 5.974], [1.424, 7.467, 10.239], [4.749, 1.519, 12.184], [7.932, 6.542, 11.571], [6.201, 0.14, 6.299], [4.479, 6.776, 8.966], [1.508, 7.614, 11.878], [1.004, 6.096, 12.403], [4.22, 1.172, 8.619], [0.377, 1.547, 10.383], [7.399, 4.626, 5.362], [4.439, 8.884, 5.425], [8.222, 4.952, 7.81], [5.248, 6.187, 5.328], [3.304, 1.477, 9.876], [1.017, 6.368, 7.804], [5.783, 4.693, 5.746], [9.318, 7.638, 8.432], [9.137, 5.494, 11.139], [0.14, 5.044, 11.425], [0.246, 3.608, 12.111], [0.571, 2.029, 11.908], [10.425, 1.314, 13.164], [8.778, 4.847, 6.263], [5.516, 9.311, 12.245], [7.301, 9.563, 6.802], [8.658, 9.953, 6.023], [6.675, 8.402, 16.74], [3.184, 9.966, 11.342], [10.303, 7.266, 7.188], [5.838, 1.361, 9.002], [10.142, 0.188, 8.118], [4.367, 7.405, 7.493], [7.2, 2.094, 9.654], [7.586, 9.566, 8.405], [0.325, 8.695, 6.534], [10.347, 1.604, 8.886], [0.586, 2.57, 6.259], [7.334, 1.512, 11.142], [6.732, 8.081, 6.4], [9.261, 9.348, 10.538], [4.452, 7.947, 10.112], [8.786, 9.472, 22.735], [5.286, 6.749, 22.934], [1.787, 8.224, 24.32], [9.112, 4.972, 18.929], [3.528, 1.828, 24.744], [0.033, 0.387, 23.214], [5.279, 4.22, 22.738], [0.033, 5.636, 23.221], [8.935, 2.541, 19.0], [5.288, 8.223, 24.325], [10.472, 2.755, 20.92], [4.644, 4.366, 18.874], [7.034, 0.385, 23.221], [3.229, 2.853, 20.678], [7.032, 1.825, 24.749], [7.139, 0.246, 21.014], [0.036, 9.519, 24.687], [1.784, 6.749, 22.932], [10.49, 8.315, 17.367], [0.064, 1.246, 19.404], [1.783, 1.5, 22.928], [6.74, 8.364, 20.783], [8.78, 2.972, 24.325], [1.592, 3.939, 20.609], [3.915, 5.489, 21.113], [8.25, 3.561, 16.209], [5.053, 3.62, 20.673], [3.92, 7.798, 16.971], [1.781, 2.971, 24.321], [7.039, 9.519, 24.697], [3.093, 4.813, 16.748], [4.904, 2.566, 16.195], [3.536, 7.079, 24.744], [2.9, 3.531, 14.017], [7.218, 1.106, 17.288], [5.183, 9.961, 20.545], [2.002, 9.198, 20.523], [6.645, 0.534, 12.767], [0.033, 1.824, 24.745], [3.534, 5.636, 23.219], [8.785, 6.75, 22.933], [6.702, 2.248, 15.623], [3.49, 6.004, 18.186], [8.783, 1.502, 22.932], [8.79, 3.998, 20.626], [6.646, 2.639, 13.643], [3.538, 9.522, 24.696], [0.037, 7.077, 24.748], [1.831, 5.458, 19.28], [8.738, 9.117, 20.612], [5.291, 9.47, 22.739], [5.284, 1.498, 22.935], [6.913, 5.476, 21.107], [8.787, 8.223, 24.322], [7.033, 5.635, 23.222], [8.736, 7.604, 19.222], [10.45, 5.376, 21.087], [3.533, 0.386, 23.218], [7.024, 4.268, 24.699], [1.79, 9.47, 22.734], [0.048, 0.084, 21.082], [5.28, 2.973, 24.324], [3.915, 8.253, 20.667], [0.147, 5.646, 17.24], [7.28, 1.382, 19.246], [8.775, 4.222, 22.741], [7.038, 7.075, 24.75], [1.781, 4.22, 22.738], [5.481, 6.842, 20.646], [0.026, 4.267, 24.695], [3.529, 4.27, 24.696], [3.388, 0.166, 21.122], [8.373, 9.772, 16.26], [3.636, 2.251, 17.949], [10.472, 6.675, 19.046], [2.885, 0.079, 16.469], [0.555, 9.904, 15.508], [5.246, 1.535, 19.569], [1.723, 9.082, 16.887], [6.698, 5.732, 12.136], [0.724, 3.741, 15.48], [10.012, 3.632, 17.151], [1.401, 1.526, 14.803], [0.19, 8.112, 20.647], [10.284, 1.635, 16.94], [8.881, 10.424, 19.061], [7.034, 2.977, 20.583], [1.217, 2.914, 18.693], [1.589, 10.442, 18.911], [3.071, 7.73, 12.331], [5.417, 6.887, 18.636], [5.229, 9.563, 18.593], [2.438, 5.249, 14.684], [1.865, 6.938, 15.304], [5.301, 4.05, 12.589], [6.871, 0.391, 14.82], [8.458, 10.047, 12.954], [4.214, 5.657, 13.999]]}, "structure_after_r2SCAN": {"cell_angstrom": [10.5, 10.5, 30.0], "elements": "O Si O O Si O O O Si O O O Si Si O O Si O O Si Si Si O O O O O O O Si Si O O Si O Si Si O Si O O O O O O O Si O O Si O Si O Si O Si O O O Si O O O Si O O Si Si O O O O O O Hf O O Hf O Hf O Hf O O Hf O O O O O O Hf O O Hf Hf O O Hf O Hf O O O O O O Hf Hf Hf O Hf O Hf Hf O Hf O O O O Hf O O O Hf Hf O O Hf O O O Hf O O Hf O O O Hf O O O La La U O O O U O O U La O O O O O O O O O U O La O O O", "tags": "11101001111001111000000001101101110011010000100011111010011010010000101122212222121121212211212111112211211111222112112211221221122212111222122111111111111111111111111111", "positions_angstrom": [[0.477, 8.703, 12.399], [9.35, 8.954, 12.165], [5.914, 6.086, 9.171], [5.727, 4.44, 7.338], [4.153, 8.668, 11.535], [9.86, 3.636, 5.938], [4.069, 10.345, 7.677], [7.582, 7.47, 10.282], [5.45, 7.921, 17.441], [6.783, 3.712, 9.642], [2.221, 7.322, 18.692], [3.89, 1.062, 5.335], [5.192, 7.603, 6.123], [3.387, 1.013, 11.388], [0.95, 4.852, 9.986], [3.229, 5.771, 9.169], [1.647, 6.119, 9.265], [2.062, 2.992, 5.687], [9.553, 6.292, 6.096], [6.739, 4.906, 8.496], [4.602, 10.347, 6.132], [10.162, 10.208, 6.564], [0.714, 2.523, 7.875], [4.682, 3.587, 5.25], [3.867, 2.398, 7.593], [8.722, 7.497, 12.583], [2.175, 1.742, 12.167], [0.279, 1.008, 5.767], [8.708, 2.06, 8.96], [8.41, 8.55, 9.407], [3.622, 2.554, 5.974], [1.405, 7.411, 10.24], [4.745, 1.443, 12.105], [7.963, 6.497, 11.546], [6.201, 0.14, 6.299], [4.479, 6.776, 8.966], [1.492, 7.543, 11.876], [0.998, 6.02, 12.378], [4.22, 1.172, 8.619], [0.37, 1.516, 10.379], [7.399, 4.626, 5.362], [4.439, 8.884, 5.425], [8.222, 4.952, 7.81], [5.248, 6.187, 5.328], [3.263, 1.472, 9.846], [1.017, 6.368, 7.804], [5.783, 4.693, 5.746], [9.318, 7.638, 8.432], [9.16, 5.462, 11.084], [0.148, 4.976, 11.389], [0.23, 3.55, 12.11], [0.559, 1.972, 11.911], [10.45, 1.171, 13.128], [8.778, 4.847, 6.263], [5.487, 9.261, 12.221], [7.301, 9.563, 6.802], [8.658, 9.953, 6.023], [6.72, 8.079, 16.499], [3.152, 9.936, 11.305], [10.303, 7.266, 7.188], [5.829, 1.362, 9.029], [10.142, 0.188, 8.118], [4.367, 7.405, 7.493], [7.204, 2.094, 9.659], [7.586, 9.566, 8.405], [0.325, 8.695, 6.534], [10.347, 1.604, 8.886], [0.586, 2.57, 6.259], [7.335, 1.532, 11.161], [6.732, 8.081, 6.4], [9.214, 9.35, 10.573], [4.429, 7.928, 10.112], [9.041, 9.016, 22.576], [5.542, 6.293, 22.775], [2.043, 7.767, 24.161], [9.303, 4.598, 18.799], [3.784, 1.372, 24.584], [0.288, -0.069, 23.054], [5.535, 3.764, 22.578], [0.289, 5.18, 23.061], [9.198, 2.122, 18.864], [5.544, 7.766, 24.165], [10.71, 2.307, 20.797], [4.928, 4.051, 18.767], [7.29, -0.071, 23.062], [3.516, 2.376, 20.559], [7.288, 1.369, 24.59], [7.411, -0.226, 20.869], [0.292, 9.062, 24.528], [2.04, 6.293, 22.773], [10.678, 7.704, 17.229], [0.298, 0.797, 19.276], [2.038, 1.043, 22.769], [6.955, 7.91, 20.576], [9.036, 2.516, 24.166], [1.868, 3.433, 20.449], [4.133, 5.049, 20.976], [8.259, 3.175, 16.203], [5.322, 3.182, 20.49], [3.988, 7.46, 16.837], [2.036, 2.515, 24.162], [7.295, 9.063, 24.538], [3.276, 4.687, 16.469], [4.852, 2.057, 16.394], [3.791, 6.623, 24.584], [3.064, 3.232, 14.082], [7.421, 0.678, 17.131], [5.443, 9.491, 20.422], [2.235, 8.719, 20.388], [6.572, 0.474, 12.725], [0.288, 1.368, 24.586], [3.79, 5.18, 23.06], [9.041, 6.293, 22.774], [6.614, 1.923, 15.686], [3.696, 5.573, 18.084], [9.039, 1.046, 22.772], [9.026, 3.556, 20.478], [6.572, 2.454, 13.728], [3.794, 9.065, 24.536], [0.293, 6.62, 24.589], [2.015, 4.912, 19.081], [8.961, 8.677, 20.469], [5.547, 9.014, 22.58], [5.54, 1.042, 22.776], [7.164, 5.024, 20.941], [9.043, 7.767, 24.162], [7.289, 5.178, 23.063], [8.982, 7.158, 19.105], [10.712, 4.936, 20.916], [3.789, -0.071, 23.059], [7.279, 3.811, 24.539], [2.046, 9.014, 22.575], [0.342, -0.371, 20.927], [5.536, 2.517, 24.164], [4.157, 7.789, 20.525], [0.357, 5.121, 17.04], [7.56, 0.934, 19.095], [9.03, 3.766, 22.581], [7.293, 6.619, 24.59], [2.036, 3.764, 22.579], [5.711, 6.363, 20.448], [0.281, 3.811, 24.535], [3.785, 3.814, 24.536], [3.618, -0.294, 20.919], [8.331, 9.414, 15.728], [3.733, 1.186, 18.105], [10.709, 6.218, 18.962], [2.963, -0.44, 16.213], [0.575, 9.494, 15.424], [5.55, 1.064, 19.54], [1.84, 8.525, 16.639], [6.749, 5.675, 12.126], [0.738, 3.367, 15.213], [10.126, 3.263, 16.948], [1.544, 1.146, 14.714], [0.4, 7.658, 20.555], [10.491, 1.322, 16.734], [9.13, 10.002, 18.944], [7.304, 2.521, 20.438], [1.562, 2.317, 18.614], [1.804, 9.932, 18.709], [3.036, 7.732, 12.336], [5.591, 6.579, 18.441], [5.269, 9.239, 18.412], [2.413, 4.947, 14.564], [1.887, 6.745, 15.126], [5.405, 3.932, 12.499], [6.638, 0.134, 14.734], [8.448, 9.943, 13.061], [4.014, 5.494, 13.594]]}, "run_times": ["melt and quench of 2 cells with the learned potential PET-MAD, 64 runs (170 atoms): 2,102 to 7,234 s each on 4 vCPUs (AMD EPYC, Intel Xeon).", "r²SCAN relaxation, 128 runs (170 atoms): 391 to 4,549 s each on 16 vCPUs (AMD EPYC, Intel Xeon).", "HSE06 single point, 4 runs (170 atoms): 601 to 2,364 s each on 16 vCPUs (AMD EPYC, Intel Xeon)."]}